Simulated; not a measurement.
{"formula": "CaMn6AlGe5", "space_group": "Cm", "property": "altermagnetism and spin splitting", "method": {"name": "r²SCAN", "program": "dft", "known_error": "Its classing of a given order agreed with a second analysis for all 137 antiferromagnets in our tests, so it is as sure as the calculated order and structure."}, "notes": ["The remaining notes are on the crystal's structure and ground state.", "A non-collinear magnetic order, of which none was calculated, may be lower.", "r²SCAN can give a metal moments that are too large, or that the real one lacks, and can choose the wrong order.", "r²SCAN's large moments on Mn made several metals' volumes over 5% too large in our tests."], "values": {"is_altermagnet": false, "largest_spin_moment_within_a_sphere_μB": 3.48}, "structure": {"cell": {"a": 9.272, "b": 5.422, "c": 8.194, "beta": 90}, "sites": [["Ca", "2a", 0, 0, 0], ["Mn", "2a", 0.499, 0, 0.7315], ["Mn", "2a", 0.4997, 0, 0.2443], ["Mn", "4b", 0.2508, 0.249, 0.7413], ["Mn", "4b", 0.2521, 0.2501, 0.2371], ["Al", "2a", 0.0055, 0, 0.3537], ["Ge", "2a", 0.0058, 0, 0.6564], ["Ge", "2a", 0.3225, 0, 0.4846], ["Ge", "2a", 0.335, 0, 0.9918], ["Ge", "2a", 0.662, 0, 0.9933], ["Ge", "2a", 0.6735, 0, 0.4823]], "relaxed_in": "r²SCAN", "starting_structure": "a calculated one, made by putting other elements into a structure from the Materials Project or the Crystallography Open Database and relaxing it with the learned potential PET-OMat"}, "ground_state": {"method": "r²SCAN", "program": "dft", "energy_above_hull_meV_per_atom": 96, "magnetic_order": "antiferromagnetic"}, "notes_on_the_results": {"notes": ["In the calculated order, spins are opposed in all of the Mn2–Mn4 pairs at 2.67 Å and in all of the Mn1–Mn3 pairs at 2.67 Å. An element's sites are numbered as they come in the structure. The real crystal's pattern can be another.", "It isn't an altermagnet, since a translation takes one spin's atoms to the other's, which makes the two spins' bands the same at every k-point. None of the orders that were searched is one.", "The remaining notes are on the crystal's structure and ground state.", "The crystal's relaxation began in space group P6mm with 13 atoms in the primitive cell, and didn't keep that symmetry."]}}